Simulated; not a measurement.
{"formula": "BaCN2", "space_group": "P3_121", "property": "relaxed structure and formation energy", "method": {"name": "r²SCAN", "program": "dft", "known_error": "On compounds other than oxides and halides in our tests, it missed measured formation enthalpies by 0.06 eV per atom and volumes by 1.6% on average. Its competing phases and elements may have used any of our builds. Put on one zero, their energies agreed within 0.13 meV per atom in nine of ten, but about one magnetic run in fifty ended in another state."}, "notes": ["A learned potential took the relaxation's first steps, and DFT finished it. No distortion of lower symmetry was looked for, except any that an order of spins or orbitals brings, so the crystal may be unstable against one.", "The hull is built from a list of measured and predicted phases of these elements, in the same method. Most of those were relaxed by a learned potential and then loosely by DFT, which in a few left the potential's cell as it was.", "The formation energy is relative to bcc Ba, graphite and N₂ molecules.", "The gap in r²SCAN is typically 20 to 30% too narrow, by our tests."], "values": {"formation_energy_eV_per_atom": -0.921, "energy_above_hull_meV_per_atom": 19, "cohesive_energy_eV_per_atom": 5.73, "band_gap_eV": 3.49, "gap_is_direct": false, "least_direct_gap_eV": 3.57, "density_g_per_cm3": 4.43, "volume_Å3_per_atom": 16.63, "magnetic_order": "none", "dimensions_of_bonding": 3, "is_polar": false, "nearest_neighbours_Å": {"C–N": 1.23, "Ba–N": 2.8}, "neighbours": {"Ba": "8 N (6 at 2.80 to 2.94 and 2 at 3.34 Å)", "C": "2 N at 1.23 Å (179° apart)", "N": "1 C at 1.23 Å and 4 Ba (3 at 2.80 to 2.94 and 1 at 3.34 Å)"}, "shortest_distances_of_other_pairs_Å": {"Ba–C": 3.38, "Ba–Ba": 3.96}, "lowest_mixture_of_other_formulas": [{"formula": "BaN2", "space_group": "C2/c", "share_of_atoms": 0.75, "formation_energy_eV_per_atom": -0.68, "structure_is_from": "the Materials Project"}, {"formula": "C", "share_of_atoms": 0.25}], "energy_above_that_mixture_meV_per_atom": -411}, "measured": ["Measured on BaCN2 (orthorhombic, Pn21a or Pnma): density 3.11 g/cm³ (single crystal, X-ray density, X-ray diffraction).", "Measured on BaCN2 (phase not stated): formation enthalpy -63.8 kcal/mol (298 K).", "Measured on BaCN2 (phase not stated): formation enthalpy -63.6 kcal/mol (298 K)."], "structure": {"cell": {"a": 5.872, "c": 6.684}, "sites": [["Ba", "3a", 0.3578, 0, "1/3"], ["C", "3b", 0.2743, 0, "5/6"], ["N", "6c", 0.17, 0.7935, 0.9299]], "relaxed_in": "r²SCAN", "before_relaxation": {"source": "a calculated one from the Alexandria database", "space_group": "P3_121", "cell": {"a": 5.961, "c": 6.728}, "sites": [["Ba", "3a", 0.3564, 0, "1/3"], ["C", "3b", 0.2709, 0, "5/6"], ["N", "6c", 0.1664, 0.793, 0.9275]]}}, "notes_on_the_results": {"notes": ["Through its 8 N, Ba shares faces with 4 Ba, edges with 2 Ba, and corners with 8 Ba. That count leaves out C.", "The crystal lies 19 meV per atom above another structure of this formula, one from our own calculations in space group I4/mcm. That structure has a formation energy of −0.941 eV per atom and 16.4 Å³ per atom, and is listed with 8 atoms in its primitive cell. On its own mesh of k-points, that structure's gap is 3.0 eV in r²SCAN.", "No moments survive from a start with parallel spins.", "The band gap is indirect, from a point near k = (0.13, 0, 0.49) to L. The least direct gap lies at L. Here k is in the reciprocal axes of the conventional cell."]}, "run_times": {"relaxation_and_ground_state": ["The learned potential PET-MAD, first guess at the structure, which DFT may not use (12 atoms): 13 s on 4 vCPUs (AMD EPYC).", "r²SCAN single point, 2 runs (12 atoms): 19 s (4×4×4 k-mesh, spin-polarised) and 25 s (243 k-points) on 4 vCPUs (Intel Xeon).", "r²SCAN relaxation (12 atoms, 4×4×4 k-mesh, 6 steps): 16 s on 4 vCPUs (Intel Xeon).", "r²SCAN single point with band energies, 3 runs (12 atoms, 4×4×4 k-mesh): from 9 s (bands at 18 k-points) to 15 s (bands at 19 k-points) on 4 vCPUs (Intel Xeon), summing to 35 s.", "Together these used 7.2 vCPU-minutes."]}}